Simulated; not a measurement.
{"formula": "HfCuGaAl", "space_group": "Pmmm", "property": "Bader charges", "method": {"name": "r²SCAN, with Bader's analysis of the density", "program": "our DFT code", "known_error": "In our tests on over 100 crystals, our DFT code's and VASP's mean charges of an element differed by 0.01 e in the median, and by about 0.3 e at most, in perchlorates, where our DFT code's match a calculation with all the electrons."}, "notes": ["A Bader charge is not an oxidation state: in a salt it's usually smaller, and in an alloy it also counts how the atoms share the space.", "Our own script averages the atoms' charges, and gives any maximum of the density on a bond between two like atoms of a non-metal or metalloid to those atoms.", "Electrons between the atoms, as in an electride, count as an atom's unless the density has a maximum there.", "The values leave out spin–orbit coupling."], "structure": {"cell": {"a": 3.921, "b": 3.95, "c": 4.053}, "sites": [["Hf", "1a", 0, 0, 0], ["Cu", "1d", 0.5, 0, 0.5], ["Ga", "1f", 0.5, 0.5, 0], ["Al", "1g", 0, 0.5, 0.5]], "relaxed_in": "r²SCAN", "starting_structure": "a calculated one from the Alexandria database"}, "values": {"mean_charges_e": {"Hf": 1.23, "Cu": -0.76, "Ga": -0.84, "Al": 0.37}, "mean_basin_volumes_Å3": {"Hf": 14.7, "Cu": 16.1, "Ga": 18.4, "Al": 13.5}}, "ground_state": {"method": "r²SCAN", "program": "our DFT code", "energy_above_hull_meV_per_atom": 53, "magnetic_order": "none"}, "run_times": {"this_property": ["Our DFT code, r²SCAN single point with Bader charges (4 atoms, 3,168 k-points): 25 s on 4 vCPUs (AMD EPYC)."]}}